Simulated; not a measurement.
{"series": "Guests put into the same voids of amorphous Ta₅₀C₂₅N₂₅, in which only the guest changes", "guest": "K", "host": "amorphous Ta₅₀C₂₅N₂₅", "what": "One extra K atom, put in turn into each cell's roomiest void and the roomiest that lies 4.5 Å or more from that, and the lowest way that was found out of the place in which it comes to rest. That can be the site of a host atom, which it has pushed away. These are single hops, often uphill or with neighbours moving too, and not a path across the film.", "method": "Plane-wave PAW DFT in our DFT code, in neutral cells at the host's own lattice, with a Gaussian smearing of 0.1 eV and no vibrational terms. r²SCAN relaxed the atoms to about 0.025 eV/Å, and ran climbing-image elastic bands to 0.06, at the one k-point (¼, ¼, ¼) and without the program's default test that a top has only one unstable direction. Its energies are single points with a search for lower electronic states, on a shifted 2×2×2 mesh, with a smooth cutoff centred on 510 eV, and are extrapolated to no smearing. PBEsol and RPBE have the same structures, scaled to the host's volume in that functional, with no relaxation or search of their own, so a very low barrier can come out negative. They start from r²SCAN's state, or for a foreign guest from V to Ni afresh, with a moment on it.", "search": "The learned potential PET-MAD-S 1.6 let the guest fall, up to six times, to any lower state that it found within 2 Å or behind a barrier under 0.3 eV. It then pulled it in up to 16 directions until it rested in a well 2 Å or more away, and relaxed up to six of those paths. r²SCAN ran up to four of the lowest. From r²SCAN's start, another learned potential then made bands to up to 32 points around the guest, and r²SCAN ran up to three of the lowest. Where r²SCAN met a lower start, both searches proposed again from there, for up to six rounds in all. r²SCAN's lowest band from the last start that moves the guest 1.8 Å or more is given, with any that ends in a well preferred.", "definitions": "The solution energy is the cell's with the guest, less the host's and that of an atom of the guest's element. Where the host relaxed to a lower state once the guest was taken out, that state is the reference (host_settled_by_eV). The barrier is the path's top over its start, and the top over the element is the sum of those two. Any settling of the glass along the path counts in its top and end. An element's reference is its crystal, relaxed in each functional: body-centred cubic K. A rate is (kT/h) exp(−barrier/kT), with that prefactor assumed, for a guest that is already at the start. It ignores the hop back, and so is no rate of diffusion. Neighbours lie within 0.45 Å of the sum of the two covalent radii. Charges and volumes are Bader's, and are null where the program warned of unstable basins at or beside the guest, and for Be, whose charges proved erratic. Moments are Hirshfeld's, and in a host that is otherwise no magnet a small one on the cell alone may be an artefact. atoms_near lists those within 3.6 Å of the guest, by their x, y and z from it in Å. band is at the one k-point, and gives each image's distance of the guest from its start in Å, and its energy in eV. Of the other bands, an unfinished one was usually stopped as too high, so its top is no saddle, and one to no well ends under 0.05 eV below its top. band's_warnings are the program's own codes. estimated_change_at_a_relaxed_volume_eV comes from the pressures and the bulk modulus, and isn't included in any value.", "lab_check": "This missed its check. It rests on three loose measurements of Cu's activation energy, with a mark of 25% on average. The last probably includes the energy of solution, and our mean top over the element is 58% under it. We found no value that we could use for amorphous Ta–N, Ta–Si–N, Ti–Si–N, W–N or a carbide. In 32 scored cases in metallic glasses the same barrier was on average 53% off, and too low in all. So these single hops' barriers and rates shouldn't be taken for those of long-range diffusion. No solution energy was checked.", "known_errors": "Sites differ, so in nitrides and carbides a case's mean solution energy has a standard error of about 0.24 eV (34% of its typical size), and its mean barrier one of 0.23 eV (18%). In other hosts those are 0.16 eV (26%) and 0.18 eV (16%). A missed path leaves a barrier too high, and a missed site leaves a solution energy too high and usually its barrier too low. A settling of the glass that no run exposed counts as binding, and leaves a solution energy too low. The later rounds of the search lowered the first round's top by over 0.1 eV in 161 of 791 voids. In 5% of hops the motion across the top is chiefly the host's, so the barrier of the guest's own step may differ. In 15 cases, a search twice as hard from another seed moved 90 solution energies by a mean of 0.24 eV (31% of their mean size): 22 down and 14 up by over 0.1 eV, and at worst by 2.0. It moved 88 barriers by a mean of 0.29 eV (22% of their mean size): 22 down and 24 up by over 0.1 eV, and at worst by 2.5. It moved those 15 cases' mean barriers by a mean of 0.16 eV (12% of their mean size). Going from the one k-point to the mesh moved 1309 barriers of voids and vacancies by a mean of 0.05 eV (5% of their mean size), and a 3×3×3 mesh then moved 16 voids' barriers by a mean of 0.02 eV (1% of their mean size). VASP's r²SCAN, on the same structures, differed from 23 barriers by a mean of 0.005 eV (0.5% of their mean size). The test of a top's order left 13 voids' barriers unchanged, 12 of them in metallic glasses. Three more, in trial cells of nitrides, gave no comparison, as the repeat found a lower start. No larger cell was tried.", "the_host": {"cells": "3 periodic cells with no surface, chosen from four or five for a low energy and no strong Bragg peak, though so small a cell can be partly ordered or demixed. Learned potentials quenched them from the melt (NEP89, under 1 GPa, at about 800 K/ps; PET-MAD-S 1.6 at about 400 K/ps), with springs to keep hot anions from pairing. The learned PET-MAD-S 1.6 annealed each briefly and kept whichever of 370 or more local disturbances, swaps of unlike atoms among them, lowered it, and r²SCAN relaxed it to about zero stress. Such a glass can still settle further, and a deposited film can be more porous, less pure or crystalline.", "atoms_in_a_cell": {"C": 28, "N": 28, "Ta": 56}, "in_r²SCAN_without_spin": {"density_g_cm3": 13.26, "one_cell's_rough_bulk_modulus_GPa": 240, "states_at_the_Fermi_level_per_eV_and_atom": 0.29, "mean_Bader_charges_e": {"C": -1.75, "N": -1.7, "Ta": 1.73}}}, "over_the_voids": {"solution_energy_eV": {"count": 6, "mean": {"r²SCAN": 3.41, "PBEsol": 3.09, "RPBE": 3.68}, "r²SCAN's_range": [2.33], "r²SCAN's_standard_error": 0.34, "methods'_agreement_beyond_0.05_eV": {"on_each_member's_sign": {"agree": 6, "disagree": 0}, "on_each_pair's_order": {"agree": 15, "disagree": 0}}}, "barrier_eV": {"count": 6, "mean": {"r²SCAN": 2.36, "PBEsol": 2.4, "RPBE": 2.19}, "r²SCAN's_range": [3.96], "r²SCAN's_standard_error": 0.41, "methods'_agreement_beyond_0.05_eV": {"on_each_member's_sign": {"agree": 6, "disagree": 0}, "on_each_pair's_order": {"agree": 15, "disagree": 0}}}, "top_over_the_element_eV": {"count": 6, "mean": {"r²SCAN": 5.77, "PBEsol": 5.49}, "r²SCAN's_range": [5.1, 6.96], "r²SCAN's_standard_error": 0.28, "methods'_agreement_beyond_0.05_eV": {"on_each_member's_sign": {"agree": 6, "disagree": 0}, "on_each_pair's_order": {"agree": 11, "disagree": 1, "too_close_to_tell": 3}}}}, "voids": [{"cell": 1, "solution_energy_eV": {"r²SCAN": 3.0, "PBEsol": 2.35, "RPBE": 3.27}, "barrier_eV": {"r²SCAN": 3.96, "PBEsol": 4.08, "RPBE": 3.63}, "top_over_the_element_eV": {"r²SCAN": 6.96, "PBEsol": 6.43, "RPBE": 6.9}, "end_over_start_eV": {"r²SCAN": 2.76, "PBEsol": 2.81, "RPBE": 2.5}, "log10_of_the_hop's_rate_per_s": {"100 °C": {"r²SCAN": -40.6, "PBEsol": -42.2, "RPBE": -36.2, "spread": 6.0}, "400 °C": {"r²SCAN": -16.5, "PBEsol": -17.4, "RPBE": -14.1, "spread": 3.3}}, "in_r²SCAN": {"start's_distance_from_the_void_Å": 2.4, "at_the_start": {"neighbours": {"C": {"count": 4, "shortest_Å": 2.59, "mean_Å": 2.86}, "N": {"count": 3, "shortest_Å": 2.65, "mean_Å": 2.82}, "Ta": {"count": 13, "shortest_Å": 2.83, "mean_Å": 3.52}}, "charge_e": 0.66, "volume_Å³": 15.0, "moment_μB": 0.0, "atoms_near": "C -0.77 -2.25 -1.03; N 1.50 -1.44 1.65; C 2.16 1.53 0.49; N -1.49 1.39 1.87; Ta 0.30 2.65 0.94; C -0.07 -0.10 -2.95; N 2.48 -0.66 -1.60; Ta 1.01 -1.89 -2.26; Ta 0.42 -3.04 0.84; C -1.09 2.95 -0.70; Ta -2.88 -0.64 1.49; Ta -1.12 1.72 -2.61; Ta 0.29 -0.85 3.27; N -1.54 -1.49 2.65; Ta 1.74 0.99 -2.77; Ta -2.71 2.17 0.31"}, "host_atoms_displaced_over_1_Å_at_the_start": {"C": 2, "N": 2, "Ta": 2}, "rise_in_the_cell's_pressure_on_insertion_GPa": 1.8, "estimated_change_at_a_relaxed_volume_eV": {"solution_energy": -0.07, "barrier": -0.27}, "at_the_top": {"neighbours": {"C": {"count": 2, "shortest_Å": 2.57, "mean_Å": 2.63}, "N": {"count": 5, "shortest_Å": 2.28, "mean_Å": 2.68}, "Ta": {"count": 13, "shortest_Å": 2.7, "mean_Å": 3.46}}, "charge_e": 0.63, "volume_Å³": 13.3, "moment_μB": 0.0, "atoms_near": "N -1.22 -1.84 0.58; N -0.56 2.05 -0.99; C 2.25 1.09 -0.59; C 1.16 -0.55 2.37; Ta 2.06 -0.73 -1.58; N 2.09 -1.89 0.04; N -1.41 1.36 2.05; Ta -1.97 2.26 0.24; Ta 2.82 -0.38 1.19; N -0.84 -1.15 -2.75; Ta -2.40 -0.06 -1.98; Ta 0.05 -2.31 2.09; Ta -2.65 -0.41 1.70; Ta 1.29 2.96 -0.28; C -3.39 0.73 -0.13"}, "moving_most_across_the_top": "Ta, 2.7 Å from the guest", "at_the_end": {"neighbours": {"C": {"count": 1, "shortest_Å": 2.56, "mean_Å": 2.56}, "N": {"count": 4, "shortest_Å": 2.34, "mean_Å": 2.49}, "Ta": {"count": 13, "shortest_Å": 2.74, "mean_Å": 3.42}}, "charge_e": 0.67, "volume_Å³": 13.7, "moment_μB": 0.0}, "jump_Å": 3.96, "neighbours_left_behind": 15, "other_atoms_that_moved_over_1_Å": ["Ta 2.2", "N 1.7", "Ta 1.4", "C 1.3"], "band": [[0.0, 0.0], [0.1, 0.07], [0.3, 0.95], [0.4, 0.73], [1.1, 1.82], [1.9, 2.1], [2.6, 2.78], [3.0, 2.94], [3.4, 3.87], [3.6, 2.96], [4.0, 2.75]], "moved_with_spin": false, "rise_in_the_cell's_pressure_from_start_to_top_GPa": 2.44}}, {"cell": 1, "solution_energy_eV": {"r²SCAN": 3.15, "PBEsol": 2.62, "RPBE": 3.42}, "barrier_eV": {"PBEsol": 1.89, "RPBE": 1.72}, "top_over_the_element_eV": {"r²SCAN": 5.1, "PBEsol": 4.5, "RPBE": 5.14}, "end_over_start_eV": {"r²SCAN": 1.9, "PBEsol": 1.9, "RPBE": 1.72}, "log10_of_the_hop's_rate_per_s": {"100 °C": {"r²SCAN": -13.5, "PBEsol": -12.6, "RPBE": -10.4, "spread": 3.1}, "400 °C": {"r²SCAN": -1.5, "PBEsol": -1.0, "RPBE": 0.3, "spread": 1.8}}, "in_r²SCAN": {"start's_distance_from_the_void_Å": 0.7, "at_the_start": {"neighbours": {"C": {"count": 1, "shortest_Å": 2.46, "mean_Å": 2.46}, "N": {"count": 5, "shortest_Å": 2.45, "mean_Å": 2.66}, "Ta": {"count": 12, "shortest_Å": 2.77, "mean_Å": 3.27}}, "charge_e": 0.6, "volume_Å³": 13.5, "moment_μB": 0.0, "atoms_near": "N -0.72 1.05 -2.09; C 1.25 -1.30 1.67; N -1.41 -2.02 -0.85; N 1.91 1.82 0.45; N -1.31 2.28 0.74; Ta 0.76 2.31 -1.33; N -1.94 -1.08 1.77; Ta -0.38 -0.29 2.90; Ta -0.12 -2.77 1.02; Ta -1.80 -0.71 -2.40; Ta -3.07 -0.83 0.20; Ta 2.40 0.41 2.07; Ta -2.46 1.88 -0.97; Ta 0.53 2.98 1.53; Ta 1.02 0.20 -3.28; Ta 2.72 -2.23 0.34"}, "host_atoms_displaced_over_1_Å_at_the_start": {"C": 2, "N": 2, "Ta": 2}, "rise_in_the_cell's_pressure_on_insertion_GPa": 2.94, "estimated_change_at_a_relaxed_volume_eV": {"solution_energy": -0.17, "barrier": -0.28}, "at_the_top": {"neighbours": {"N": {"count": 5, "shortest_Å": 2.43, "mean_Å": 2.76}, "Ta": {"count": 12, "shortest_Å": 2.76, "mean_Å": 3.41}}, "charge_e": 0.6, "volume_Å³": 14.7, "moment_μB": 0.0, "atoms_near": "N 0.04 2.32 0.73; N -0.40 -2.35 0.89; Ta 1.24 -1.54 1.93; N -1.86 1.87 -1.13; Ta -1.56 -2.31 -0.70; Ta -1.25 0.39 -2.57; N -0.15 -0.19 2.93; Ta 2.16 1.91 0.65; N 0.88 -0.34 -2.86; Ta -1.13 1.75 2.54; Ta 2.30 0.94 -2.19; C -2.81 0.48 1.71; Ta -0.27 3.15 -1.04; C 2.50 0.39 2.21; Ta -3.27 0.66 -0.45; C 2.68 -2.27 0.50; N -3.29 -1.33 -0.32"}, "moving_most_across_the_top": "the guest", "at_the_end": {"neighbours": {"C": {"count": 1, "shortest_Å": 2.79, "mean_Å": 2.79}, "N": {"count": 5, "shortest_Å": 2.41, "mean_Å": 2.69}, "Ta": {"count": 11, "shortest_Å": 2.84, "mean_Å": 3.35}}, "charge_e": 0.6, "volume_Å³": 14.1, "moment_μB": 0.0}, "jump_Å": 2.74, "neighbours_left_behind": 11, "other_atoms_that_moved_over_1_Å": ["N 1.7", "Ta 1.3"], "band": [[0.0, 0.0], [0.2, 0.19], [0.4, 0.64], [0.6, 0.85], [1.0, 1.28], [1.3, 1.66], [1.8, 2.04], [2.2, 2.09], [2.7, 2.03]], "moved_with_spin": false, "rise_in_the_cell's_pressure_from_start_to_top_GPa": 1.97}}, {"cell": 2, "solution_energy_eV": {"r²SCAN": 4.01, "PBEsol": 4.13, "RPBE": 4.08}, "barrier_eV": {"r²SCAN": 1.7, "PBEsol": 1.71, "RPBE": 1.63}, "top_over_the_element_eV": {"r²SCAN": 5.71, "PBEsol": 5.83, "RPBE": 5.7}, "end_over_start_eV": {"r²SCAN": 1.64, "PBEsol": 1.68, "RPBE": 1.59}, "log10_of_the_hop's_rate_per_s": {"100 °C": {"r²SCAN": -10.0, "PBEsol": -10.1, "RPBE": -9.1, "spread": 1.0}, "400 °C": {"r²SCAN": 0.5, "PBEsol": 0.4, "RPBE": 1.0, "spread": 0.6}}, "in_r²SCAN": {"start's_distance_from_the_void_Å": 1.3, "at_the_start": {"neighbours": {"C": {"count": 4, "shortest_Å": 2.82, "mean_Å": 2.93}, "N": {"count": 4, "shortest_Å": 2.53, "mean_Å": 2.71}, "Ta": {"count": 14, "shortest_Å": 2.91, "mean_Å": 3.49}}, "charge_e": 0.68, "volume_Å³": 14.5, "moment_μB": 0.0, "atoms_near": "N -0.38 -2.50 0.11; N -1.37 1.33 1.68; N 1.60 2.11 0.00; C -1.10 1.86 -1.82; C 1.64 0.16 -2.38; Ta 2.86 0.44 -0.33; C 2.40 -1.29 1.20; Ta -2.37 -1.82 -0.22; C -2.98 0.21 -0.45; N -1.55 -1.60 -2.16; Ta -2.27 2.17 0.01; Ta 1.66 -2.91 0.06; Ta 0.95 2.58 1.95; Ta 0.21 -1.21 -3.13; Ta 0.24 3.26 -0.97; Ta -2.41 0.32 -2.51; N -2.43 -1.75 1.83"}, "host_atoms_displaced_over_1_Å_at_the_start": {"C": 5, "N": 3, "Ta": 3}, "rise_in_the_cell's_pressure_on_insertion_GPa": 4.83, "estimated_change_at_a_relaxed_volume_eV": {"solution_energy": -0.23, "barrier": 0.01}, "at_the_top": {"neighbours": {"C": {"count": 2, "shortest_Å": 2.55, "mean_Å": 2.69}, "N": {"count": 6, "shortest_Å": 2.47, "mean_Å": 2.73}, "Ta": {"count": 13, "shortest_Å": 2.63, "mean_Å": 3.35}}, "charge_e": 0.64, "volume_Å³": 13.0, "moment_μB": 0.0}, "moving_most_across_the_top": "Ta, 3.3 Å from the guest", "at_the_end": {"neighbours": {"C": {"count": 2, "shortest_Å": 2.57, "mean_Å": 2.68}, "N": {"count": 6, "shortest_Å": 2.49, "mean_Å": 2.74}, "Ta": {"count": 13, "shortest_Å": 2.63, "mean_Å": 3.35}}, "charge_e": 0.64, "volume_Å³": 13.1, "moment_μB": 0.0}, "jump_Å": 2.21, "neighbours_left_behind": 9, "other_atoms_that_moved_over_1_Å": ["Ta 1.8", "C 1.3", "Ta 1.2", "N 1.0"], "band": [[0.0, 0.0], [0.0, 0.1], [0.2, 0.49], [1.2, 1.21], [1.8, 0.51], [1.7, 0.39], [1.8, 0.56], [1.9, 0.82], [1.9, 1.06], [2.1], [2.2, 1.87]], "band's_warnings": ["neb_end_point"], "moved_with_spin": false, "rise_in_the_cell's_pressure_from_start_to_top_GPa": -0.07}}, {"cell": 2, "solution_energy_eV": {"PBEsol": 4.56, "RPBE": 5.09}, "barrier_eV": {"PBEsol": 1.27, "RPBE": 1.0}, "top_over_the_element_eV": {"PBEsol": 5.83, "RPBE": 6.09}, "end_over_start_eV": {"PBEsol": 0.0, "RPBE": -0.13}, "log10_of_the_hop's_rate_per_s": {"100 °C": {"r²SCAN": -2.5, "PBEsol": -4.2, "RPBE": -0.6, "spread": 3.6}, "400 °C": {"r²SCAN": 4.6, "PBEsol": 3.6, "RPBE": 5.7, "spread": 2.1}}, "in_r²SCAN": {"start's_distance_from_the_void_Å": 0.3, "at_the_start": {"neighbours": {"C": {"count": 2, "shortest_Å": 2.54, "mean_Å": 2.68}, "N": {"count": 4, "shortest_Å": 2.33, "mean_Å": 2.65}, "Ta": {"count": 11, "shortest_Å": 2.53, "mean_Å": 3.15}}, "charge_e": 0.48, "volume_Å³": 12.3, "moment_μB": 0.0}, "host_atoms_displaced_over_1_Å_at_the_start": {}, "rise_in_the_cell's_pressure_on_insertion_GPa": 2.91, "estimated_change_at_a_relaxed_volume_eV": {"solution_energy": -0.04, "barrier": -0.13}, "at_the_top": {"neighbours": {"C": {"count": 3, "shortest_Å": 2.55, "mean_Å": 2.62}, "N": {"count": 3, "shortest_Å": 2.22, "mean_Å": 2.66}, "Ta": {"count": 13, "shortest_Å": 2.48, "mean_Å": 3.38}}, "charge_e": 0.54, "volume_Å³": 12.9, "moment_μB": 0.0, "atoms_near": "N 0.82 -0.45 2.01; Ta -1.43 -1.98 -0.44; Ta -0.72 1.27 -2.08; C 0.79 2.37 -0.52; C -0.63 2.55 -0.14; C -0.86 -0.93 -2.35; N -2.14 -0.95 1.40; Ta 2.11 1.20 1.31; N 0.16 -2.89 0.92; N 3.07 -0.74 0.55; Ta -0.77 -2.00 2.55; Ta 2.25 1.51 -1.95; Ta -2.07 0.83 2.53; Ta 2.09 -2.10 1.74; Ta -3.48 0.06 -0.06; N -2.91 1.00 -1.79; Ta 2.88 -1.53 -1.48"}, "moving_most_across_the_top": "the guest", "at_the_end": {"neighbours": {"C": {"count": 6, "shortest_Å": 2.39, "mean_Å": 2.68}, "N": {"count": 2, "shortest_Å": 2.4, "mean_Å": 2.56}, "Ta": {"count": 10, "shortest_Å": 2.47, "mean_Å": 3.18}}, "charge_e": 0.56, "volume_Å³": 12.5, "moment_μB": 0.0}, "jump_Å": 2.71, "neighbours_left_behind": 10, "other_atoms_that_moved_over_1_Å": ["C 1.4", "Ta 1.3"], "band": [[0.0, 0.0], [0.3, 0.23], [0.6, 0.9], [1.0, 1.09], [1.5, 0.98], [1.9, 0.9], [2.3, 0.84], [2.4, 0.45], [2.7, 0.32], [2.7, 0.31], [2.7, 0.09]], "other_bands'_tops_eV": ["5.35 (unfinished)"], "moved_with_spin": false, "rise_in_the_cell's_pressure_from_start_to_top_GPa": 1.43}}, {"cell": 3, "doubts": ["Some of these results are doubtful; see the notes after them."], "solution_energy_eV": {"r²SCAN": 2.33, "PBEsol": 1.92, "RPBE": 2.61}, "barrier_eV": {"r²SCAN": 2.79, "PBEsol": 2.9, "RPBE": 2.78}, "top_over_the_element_eV": {"r²SCAN": 5.11, "PBEsol": 4.82, "RPBE": 5.39}, "end_over_start_eV": {"r²SCAN": 1.9, "PBEsol": 1.66, "RPBE": 1.91}, "log10_of_the_hop's_rate_per_s": {"100 °C": {"r²SCAN": -24.8, "PBEsol": -26.3, "RPBE": -24.7, "spread": 1.6}, "400 °C": {"r²SCAN": -7.7, "PBEsol": -8.6, "RPBE": -7.7, "spread": 0.9}}, "in_r²SCAN": {"start's_distance_from_the_void_Å": 1.6, "at_the_start": {"neighbours": {"C": {"count": 2, "shortest_Å": 2.79, "mean_Å": 2.85}, "N": {"count": 4, "shortest_Å": 2.51, "mean_Å": 2.6}, "Ta": {"count": 13, "shortest_Å": 2.8, "mean_Å": 3.44}}, "charge_e": 0.66, "volume_Å³": 14.1, "moment_μB": 0.0}, "host_atoms_displaced_over_1_Å_at_the_start": {"Ta": 1}, "rise_in_the_cell's_pressure_on_insertion_GPa": 2.38, "estimated_change_at_a_relaxed_volume_eV": {"solution_energy": -0.11, "barrier": -0.09}, "at_the_top": {"neighbours": {"C": {"count": 4, "shortest_Å": 2.52, "mean_Å": 2.84}, "N": {"count": 1, "shortest_Å": 2.57, "mean_Å": 2.57}, "Ta": {"count": 12, "shortest_Å": 2.71, "mean_Å": 3.31}}, "charge_e": 0.56, "volume_Å³": 14.2, "moment_μB": 0.0, "atoms_near": "C -0.02 -2.40 0.76; N 2.40 -0.82 -0.43; Ta -1.59 1.77 1.30; C 0.25 -0.70 -2.64; Ta 0.25 -2.53 -1.46; C -1.12 2.60 -0.81; Ta -0.02 -1.35 2.71; Ta 2.33 0.85 -1.75; Ta -0.27 1.58 -2.68; Ta 0.80 3.04 0.00; C -0.36 0.75 3.05; Ta -2.05 -0.51 -2.43; N -2.00 -2.23 -1.42; N 2.72 2.01 -0.11; Ta 2.12 -2.53 0.91; Ta 1.33 1.88 2.63; Ta -2.17 -2.77 0.51"}, "moving_most_across_the_top": "Ta, 5.2 Å from the guest", "at_the_end": {"neighbours": {"C": {"count": 4, "shortest_Å": 2.61, "mean_Å": 2.98}, "N": {"count": 2, "shortest_Å": 2.63, "mean_Å": 2.68}, "Ta": {"count": 13, "shortest_Å": 2.7, "mean_Å": 3.48}}, "charge_e": 0.65, "volume_Å³": 15.0, "moment_μB": 0.0}, "jump_Å": 2.75, "neighbours_left_behind": 10, "other_atoms_that_moved_over_1_Å": ["Ta 1.5", "Ta 1.5", "Ta 1.5", "C 1.3", "Ta 1.3", "N 1.2", "N 1.2"], "band": [[0.0, 0.0], [0.4, 0.4], [0.6, 1.44], [1.0, 1.6], [1.1, 1.6], [1.3, 1.98], [1.5, 2.42], [1.6, 2.7], [1.8, 1.78], [2.2, 1.9], [2.8, 1.78]], "band's_warnings": ["neb_end_point"], "other_bands'_tops_eV": ["2.91"], "moved_with_spin": false, "rise_in_the_cell's_pressure_from_start_to_top_GPa": 0.83}, "notes_on_the_results": {"doubts": ["The motion across the top is chiefly that of other atoms, so the barrier of the hopping atom's own step may differ."]}}, {"cell": 3, "solution_energy_eV": {"r²SCAN": 3.23, "PBEsol": 2.94, "RPBE": 3.63}, "barrier_eV": {"r²SCAN": 2.65, "PBEsol": 2.57, "RPBE": 2.36}, "top_over_the_element_eV": {"r²SCAN": 5.88, "PBEsol": 5.5, "RPBE": 6.0}, "end_over_start_eV": {"r²SCAN": -0.14, "PBEsol": -0.14, "RPBE": -0.37}, "log10_of_the_hop's_rate_per_s": {"100 °C": {"r²SCAN": -23.0, "PBEsol": -21.8, "RPBE": -19.0, "spread": 4.0}, "400 °C": {"r²SCAN": -6.7, "PBEsol": -6.1, "RPBE": -4.5, "spread": 2.2}}, "in_r²SCAN": {"start's_distance_from_the_void_Å": 0.5, "at_the_start": {"neighbours": {"C": {"count": 2, "shortest_Å": 2.61, "mean_Å": 2.61}, "N": {"count": 5, "shortest_Å": 2.41, "mean_Å": 2.51}, "Ta": {"count": 13, "shortest_Å": 2.74, "mean_Å": 3.31}}, "charge_e": 0.59, "volume_Å³": 12.0, "moment_μB": 0.0}, "host_atoms_displaced_over_1_Å_at_the_start": {}, "rise_in_the_cell's_pressure_on_insertion_GPa": 2.07, "estimated_change_at_a_relaxed_volume_eV": {"solution_energy": -0.08, "barrier": -0.05}, "at_the_top": {"neighbours": {"C": {"count": 2, "shortest_Å": 2.76, "mean_Å": 2.91}, "N": {"count": 4, "shortest_Å": 2.4, "mean_Å": 2.52}, "Ta": {"count": 12, "shortest_Å": 2.9, "mean_Å": 3.29}}, "charge_e": 0.59, "volume_Å³": 13.3, "moment_μB": 0.0, "atoms_near": "N -2.01 -1.02 0.83; N -1.79 1.56 -0.73; N 1.62 -1.85 0.56; N -0.22 1.98 1.77; C 1.88 1.23 -1.61; Ta 2.84 -0.39 -0.44; Ta 1.60 2.44 0.18; Ta -0.27 2.17 -1.97; Ta 1.13 -1.22 2.44; Ta -1.07 -2.77 0.25; C -1.71 -1.60 -1.97; Ta -2.88 0.78 0.79; Ta 0.03 -1.22 -3.01; N 1.92 -1.52 -2.15; N -0.59 0.70 -3.33; Ta -1.63 -1.11 2.83; Ta -2.60 0.53 -2.36"}, "moving_most_across_the_top": "Ta, 3.0 Å from the guest", "at_the_end": {"neighbours": {"C": {"count": 2, "shortest_Å": 2.92, "mean_Å": 2.93}, "N": {"count": 4, "shortest_Å": 2.3, "mean_Å": 2.65}, "Ta": {"count": 13, "shortest_Å": 2.91, "mean_Å": 3.44}}, "charge_e": 0.65, "volume_Å³": 14.4, "moment_μB": 0.0}, "jump_Å": 2.59, "neighbours_left_behind": 11, "other_atoms_that_moved_over_1_Å": ["Ta 2.5", "Ta 2.0", "N 1.5", "C 1.0"], "band": [[0.0, 0.0], [0.1, 0.47], [0.2, 0.34], [0.3, 0.83], [0.5, 1.06], [0.7, 1.43], [1.0, 2.46], [1.2, 0.81], [1.5, 0.19], [1.8, 0.0], [2.6, -0.12]], "other_bands'_tops_eV": ["2.90 (unfinished)"], "proposed_paths_that_gave_no_band": 1, "moved_with_spin": false, "rise_in_the_cell's_pressure_from_start_to_top_GPa": 0.54}}], "run_times": ["a search for paths on the learned potential PET-MAD-S 1.6 (113 atoms): 2,770 s on 16 vCPUs (AMD EPYC).", "r²SCAN relaxations and elastic bands in our DFT code, for a guest in a void, 9 runs (113 atoms): 13 to 134 s each on one H100.", "searches for saddles and their ends with a learned potential, and not DFT, 6 runs (113 atoms): 5 to 115 s each on one shared H100.", "a search for paths on the learned potential PET-MAD-S 1.6 (113 atoms): 1,569 s on 4 vCPUs (Intel Xeon).", "searches for lower electronic states, and single points in r²SCAN, PBEsol and RPBE, in our DFT code, 7 runs (112 to 113 atoms): 44 to 126 s each on one H100.", "r²SCAN relaxation of an element's crystal in our DFT code (1 atoms): 8 s on 8 vCPUs (AMD EPYC).", "PBEsol relaxation of an element's crystal in our DFT code (1 atoms): 7 s on 8 vCPUs (AMD EPYC).", "RPBE relaxation of an element's crystal in our DFT code (1 atoms): 8 s on 8 vCPUs (AMD EPYC).", "searches for lower electronic states, and single points in r²SCAN, PBEsol and RPBE, in our DFT code, 2 runs (112 atoms): 37 to 47 s each on one H200."]}